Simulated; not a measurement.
{"formula": "Cs3CoO3", "space_group": "Cmcm", "property": "Bader charges", "method": {"name": "r²SCAN+U+rVV10 (U = 2.3 eV on Co), with Bader's analysis of the density", "program": "our DFT code", "known_error": "In our tests on over 100 crystals, our DFT code's and VASP's mean charges of an element differed by 0.01 e in the median, and by about 0.3 e at most, in perchlorates, where our DFT code's match a calculation with all the electrons."}, "notes": ["A Bader charge is not an oxidation state: in a salt it's usually smaller, and in an alloy it also counts how the atoms share the space.", "Our own script averages the atoms' charges, and gives any maximum of the density on a bond between two like atoms of a non-metal or metalloid to those atoms.", "The remaining notes are on the crystal's structure and ground state.", "In our tests on oxides, the gap in r²SCAN with a U missed measured ones by 0.5 eV on average, and was about as often too wide as too narrow.", "r²SCAN+U+rVV10 can choose the wrong magnetic order, or give one to a crystal that really has none."], "structure": {"cell": {"a": 9.56, "b": 11.838, "c": 6.058}, "sites": [["Cs", "4c", 0, 0.1073, 0.25], ["Cs", "8g", 0.2002, 0.3871, 0.25], ["Co", "4c", 0, 0.7089, 0.25], ["O", "4c", 0, 0.8605, 0.25], ["O", "8g", 0.1653, 0.6424, 0.25]], "relaxed_in": "r²SCAN+U+rVV10 (U = 2.3 eV on Co)", "starting_structure": "a calculated one from the Alexandria database"}, "values": {"mean_charges_e": {"Cs": 0.82, "Co": 1.3, "O": -1.25}, "mean_basin_volumes_Å3": {"Cs": 34.1, "Co": 14.3, "O": 18.2}}, "ground_state": {"method": "r²SCAN+U+rVV10", "program": "our DFT code", "energy_above_hull_meV_per_atom": 0, "magnetic_order": "antiferromagnetic"}, "notes_on_the_results": {"notes": ["The remaining notes are on the crystal's structure and ground state.", "The crystal's relaxation began in space group P2_1/m with 14 atoms in the primitive cell, and ended within 0.03 Å of the higher symmetry of space group Cmcm."]}, "run_times": {"this_property": ["Our DFT code, r²SCAN+U+rVV10 single point with Bader charges (28 atoms, 60 k-points, spin-polarised): 75 s on 16 vCPUs (AMD EPYC)."]}}